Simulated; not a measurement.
{"formula": "BaSnF6", "space_group": "R-3", "property": "point defect", "of": {"defect": "Nb on Sn's site"}, "method": {"name": "HSE06 supercell at one k-point, with the atoms held where r²SCAN left them after a search in PBEsol, and corrected for its size", "program": "VASP 6.6.1, with our DFT code for the band gap and the permittivities, and pydefect 0.10.1 for the correction", "known_error": "Twenty donors' levels were 0.13 eV from measured ones on average, but the eight deeper than 0.1 eV were 0.3 off and the worst 1.2."}, "notes": ["Charges from +1 to −1 were calculated, in a supercell of 64 atoms whose images lie 9.9 Å apart. There, at one mean-value k-point, away from Γ, VASP relaxed eleven defect structures with PBEsol, and then, with r²SCAN, the best at each charge that the defect held. A relaxation stops, often at its first step in the second functional, once it is predicted to gain under 4 meV more in the first or 8 meV in the second, and that gain is counted. One that runs out of steps may have up to 50 meV left. The size correction (after Kumagai and Oba) uses a static permittivity of 8.5 to 8.6 by axis.", "Each charge's spin was chosen at a k-point that splits degenerate levels, and in PBEsol unless another came close there, so a higher one may be the true one. Only the nearest neighbours are listed, so longer bonds may be left out.", "The remaining notes are on the crystal's structure and ground state.", "The gap of a halide in r²SCAN is typically 25 to 35% too narrow, by our tests."], "caution": "Some of these results are doubtful; see the notes after them.", "values": {"host_band_gap_eV": 7.85, "stable_charges": [1, 0, -1], "transition_levels": [{"charges": "+1/0", "above_valence_band_eV": 5.46, "below_conduction_band_eV": 2.39}, {"charges": "0/-1", "above_valence_band_eV": 7.28, "below_conduction_band_eV": 0.56}]}, "structure": {"cell": {"a": 7.407, "c": 7.383}, "sites": [["Ba", "3a", 0, 0, 0], ["Sn", "3b", 0, 0, 0.5], ["F", "18f", 0.0669, 0.2346, 0.6657]], "relaxed_in": "r²SCAN", "starting_structure": "a calculated one from the Materials Project"}, "ground_state": {"method": "r²SCAN", "program": "our DFT code", "energy_above_hull_meV_per_atom": 0, "magnetic_order": "none"}, "notes_on_the_results": {"notes": ["VASP then ran HSE06 on three of the defect's structures and on the perfect cell, with the atoms held. Those are the states that were stable in r²SCAN or might become so, with any other spin that lay lowest in PBEsol but that neither of the two could hold, and the hybrid hasn't tested any other charge. The valence-band top is the perfect cell's highest level, moved by r²SCAN's step from its k-point to the true top, and the gap of 7.8 eV is HSE06's by our DFT code. These values leave out spin–orbit coupling, which hardly changes the ground state's gap.", "As the Fermi level rises through the gap, the defect's charge goes from +1 to 0, then −1. (+1/0) lies 5.46 eV above the valence-band top and 2.39 eV below the conduction-band bottom. (0/−1) lies 7.28 eV above the valence-band top and 0.56 eV below the conduction-band bottom.", "Counting from the valence-band top, the study from r²SCAN's energies, in the same gap, has (+1/0) at 5.68 eV; (0/−1) at 7.02 eV.", "At a charge of +1, it has 6 F at 1.93 Å, where Sn had 6 F at 1.97 Å. At a charge of 0, with one unpaired electron and 92% of the atoms' spin on one Nb, it has 6 F at 1.97 to 2.03 Å, where Sn had 6 F at 1.97 Å. At a charge of −1, it has 7 F at 1.95 to 2.01 Å, where Sn had 6 F at 1.97 Å, and lies 0.3 Å off the site, and one F atom has moved 1.4 Å towards the defect's site.", "Where Nb has a partly filled d or f shell, its levels are less sure, since its structures and spins come from semilocal functionals, and a hybrid too can misplace such a shell. At a charge of −1 the extra electrons spread widely from each of the search's usual starting structures that settled in PBEsol, whose conduction band lies too low. So three distorted starting structures were relaxed again at a k-point where that band lies 0.58 eV higher. The lowest structure that kept those electrons localised was relaxed in r²SCAN at the usual k-point, and kept them there too.", "In the study in r²SCAN, the last electron at a charge of −1 is bound hardly more deeply, if at all, than one that traps itself in the perfect crystal, which gains 1.26 eV with its self-interaction avoided. So it may belong or pass to the host, and that charge may not be stable. HSE06 often makes so wide a gap too narrow, by a few tenths of an eV or, in the widest, by over 2 eV, so levels may lie further from one edge or both than is given, and one just inside the true gap may be missed."]}, "run_times": {"this_property": ["Our DFT code, r²SCAN single point (8 atoms, 81 k-points): 6 s on 4 vCPUs (AMD EPYC).", "Our DFT code, HSE06 single point (8 atoms, 54 k-points): 15 s on 16 vCPUs (AMD EPYC).", "Our DFT code, r²SCAN single point with band energies (8 atoms, 160 k-points, bands at 4 k-points): 7 s on 4 vCPUs (AMD EPYC).", "Our DFT code, r²SCAN DFPT Γ-point phonons, permittivity and Born charges with their ground state (8 atoms, 81 k-points, further k-points of its own for the field's response): 13 s on 16 vCPUs (AMD EPYC).", "pydefect, finite-size charge corrections, 13 runs: 2 to 4 s each on 4 vCPUs, summing to 32 s.", "Its runs, timed or not, include those on the perfect crystal, and the semilocal search for the defect's structures."]}}